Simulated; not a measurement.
{"formula": "La2MnScS6", "space_group": "P2_1/c", "property": "magnetic ordering temperature, exchange couplings and magnons", "method": {"name": "r²SCAN fit to collinear orders' energies, with a classical Monte Carlo", "program": "The DFT code and UppASD 6.0.2", "known_error": "On insulators in our tests, it came within a quarter of the measured ordering temperature for 8 of 17, and was mostly too high."}, "notes": ["The couplings are from the energies of collinear orders, with the relaxed crystal held. 15 runs were made, in cells of up to 40 atoms. The k-meshes have 24 to 54 points.", "The Curie–Weiss temperature is much rougher than an ordering temperature, and can have the wrong sign where couplings compete.", "With the same couplings, quantum spins S would have mean-field and Curie–Weiss temperatures (S + 1)/S times as large as these classical ones.", "For Cr, Mn, Fe and Ni, r²SCAN's couplings are about 1.2 to 2.2 times too strong (judging by Alaei et al., arXiv:2504.15764). Classical spins order too low, which partly hides that in the temperature.", "The remaining notes are on the crystal's structure and ground state.", "r²SCAN can choose the wrong magnetic order, or give one to a crystal that really has none."], "caution": "Some of these results are doubtful; see the notes after them.", "structure": {"cell": {"a": 6.485, "b": 7.255, "c": 11.347, "beta": 124.62}, "sites": [["La", "4e", 0.2132, 0.1002, 0.7482], ["Mn", "2a", 0, 0, 0], ["Sc", "2d", 0.5, 0, 0.5], ["S", "4e", 0.1282, 0.1833, 0.4455], ["S", "4e", 0.2601, 0.68, 0.4502], ["S", "4e", 0.3486, 0.0219, 0.2393]], "relaxed_in": "r²SCAN", "starting_structure": "a calculated one from the Alexandria database"}, "values": {"neel_temperature_K": null}, "ground_state": {"method": "r²SCAN", "program": "dft", "energy_above_hull_meV_per_atom": 28, "magnetic_order": "antiferromagnetic"}, "notes_on_the_results": {"notes": ["The fit is too poor for any of the figures below to be given as a value. Such a misfit comes from couplings of more than two spins, from orbitals that are filled differently in different orders, or from longer couplings than could be fitted.", "They are fitted to E = −Σ J e·e over pairs of unit vectors, so a positive J favours parallel spins. There are 5 couplings, out to 9.3 Å, which take in those of longer bonds. Of the couplings, 4 are too small to tell from none, and taken as none. The fit misses the energies by 0.98 meV per spin, where those energies span 5.2 meV per spin. The spins are Mn 4.0 μB, by the orders' net moments.", "The chief couplings in meV, each with the first atom's number of such neighbours and how their spins lie: Mn–Mn −1.53 (2 at 7.26 Å, opposed).", "All of one atom's couplings add up to: Mn +3.07 meV. In such a sum each counts as positive where it favours this order. In the model, parallel spins lie 3.1 meV per spin above this order, with the structure held.", "In the model this order is stable against every small turn, so no spiral, canting or other order lies lower.", "In a classical Monte Carlo (UppASD) it orders at 0.30 K, against 12 K in mean field. Its couplings of over a twentieth of the strongest join the spins only into chains. The Monte Carlo's figure then rests on what little holds the order together, and on the shape of the sample that was simulated, so it isn't given as a value. Whether and where the real crystal orders would also depend on quantum fluctuations and on the anisotropy, which is left out. The Curie–Weiss temperature is −12 K.", "Magnons, by UppASD's linear spin-wave theory without anisotropy: their band is 1.5 meV wide, and long waves travel at 1.7 km/s in the fastest direction. The long waves' speed in the slowest direction couldn't be settled.", "The remaining notes are on the crystal's structure and ground state.", "Calculated moments can open a gap as narrow as this crystal's in one that is really a metal, as r²SCAN's do in TaSe₂, though a real gap may also be wider."]}, "run_times": {"this_property": ["r²SCAN single point, 15 runs (spin-polarised): from 15 s to 57 s (both of those: 40 atoms, 3×3×3 k-mesh) on 16 vCPUs (AMD EPYC), summing to 7.6 min.", "UppASD, classical Heisenberg Monte Carlo temperature scan with the model's ground state and spin waves (4 spins and 4 couplings per cell, supercells of some thousands of spins): 45 s on 16 vCPUs (AMD EPYC).", "Together these used 2.2 vCPU-hours."]}}